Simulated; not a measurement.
{"formula": "Y4Ir3Cu", "space_group": "P4/mmm", "property": "Mössbauer parameters", "of": {"nucleus": "193Ir"}, "method": {"name": "r²SCAN", "program": "dft", "known_error": "These runs use the DFT code's usual PAW data, as the ground state did."}, "notes": ["The hyperfine field rests on the calculated magnetic order, leaves out its orbital and dipolar parts, which can be as large, and isn't given as a value. It has hardly been tested at this nucleus, and may be several times off.", "Spin–orbit coupling is left out, which can move the gradients at and beside Ir. In our tests it moved some heavy elements' by next to nothing, and Bi's in Bi₂Se₃ by over half.", "The gradients are those of the magnetic state, whose order, uneven filling of the orbitals or slight distortion can give a site a gradient or an asymmetry that the structure's symmetry forbids."], "caution": "Some of these results are doubtful; see the notes after them.", "structure": {"cell": {"a": 4.84, "c": 6.877}, "sites": [["Y", "4i", 0, 0.5, 0.2474], ["Ir", "1a", 0, 0, 0], ["Ir", "1b", 0, 0, 0.5], ["Ir", "1c", 0.5, 0.5, 0], ["Cu", "1d", 0.5, 0.5, 0.5]], "relaxed_in": "r²SCAN", "starting_structure": "a calculated one from the Alexandria database"}, "values": {"sites": {"Ir1": {"isomer_shift_mm_per_s": 1.34, "quadrupole_splitting_mm_per_s": -0.09, "Vzz_1e21_V_per_m2": -0.55, "asymmetry": 0, "Vzz_axis": "along c", "contact_hyperfine_field_T": null}, "Ir2": {"isomer_shift_mm_per_s": 1.9, "quadrupole_splitting_mm_per_s": 0.18, "Vzz_1e21_V_per_m2": 1.17, "asymmetry": 0, "Vzz_axis": "along c", "contact_hyperfine_field_T": null}, "Ir3": {"isomer_shift_mm_per_s": 1.66, "quadrupole_splitting_mm_per_s": -0.07, "contact_hyperfine_field_T": null}}, "mean_isomer_shift_mm_per_s": 1.63}, "ground_state": {"method": "r²SCAN", "program": "dft", "energy_above_hull_meV_per_atom": 32, "magnetic_order": "ferromagnetic", "kind_of_order_is_decided_in_this_method": false}, "notes_on_the_results": {"notes": ["The parameters are for atoms at rest. Velocities are for the γ ray of 73 keV. The splitting has the sign of eQVzz, for the ground level's tabulated quadrupole moment Q of +751 mb (Stone, IAEA, INDC(NDS)-0833, 2021). A site's number counts its element's sites in the structure's order.", "At Ir1 the calculation gives a contact hyperfine field of +93.2 T, counted as positive along the crystal's net spin moment.", "At Ir2, a coarser mesh of k-points changes the quadrupole splitting by 0.01 mm/s.", "At Ir2 the calculation gives a contact hyperfine field of +18.8 T, counted as positive along the crystal's net spin moment.", "At Ir3, a coarser mesh of k-points changes the quadrupole splitting by 0.04 mm/s.", "So its gradient, in 10²¹ V/m², isn't given as a value: Vzz = −0.47 along c and η = 0.", "At Ir3 the calculation gives a contact hyperfine field of +60.1 T, counted as positive along the crystal's net spin moment.", "By Löwdin's projections in the DFT code, Ir1's d orbitals hold 8.15 electrons, and dxy + dx²−y² − (dxz + dyz)/2 − dz² is −0.01, with z along the axis of Vzz; Ir2's d orbitals hold 8.17 electrons, and dxy + dx²−y² − (dxz + dyz)/2 − dz² is +0.04, with z along the axis of Vzz; Ir3's d orbitals hold 8.15 electrons, and dxy + dx²−y² − (dxz + dyz)/2 − dz² is −0.03, with z along the axis of Vzz. These counts move charge from anions to cations, so they compare only between sites with like neighbours, and to about 0.03 electron. A positive imbalance makes Vzz more positive, but uneven p orbitals, which aren't counted, often outweigh it.", "The isomer shift is against Ir metal, from the density at the nucleus by a straight line that is fitted to the measured shifts of 7 sites. So few sites make the known error itself unsure, and five of them are complex ions, which we calculated in salts of our own choice.", "The remaining notes are on the crystal's structure and ground state.", "The magnetic order is undecided, since the lowest states are too close to rank with confidence. DFT often gives a metal weak moments that the real one lacks, so this one's may not be real."]}, "run_times": {"this_property": ["r²SCAN single point with electric field gradients (8 atoms, 2,304 k-points, spin-polarised): 1.9 min on 16 vCPUs (Intel Xeon).", "r²SCAN single point with electric field gradients on a coarser k-mesh as a check (8 atoms, 1,210 k-points, spin-polarised): 4.2 min on 4 vCPUs (Intel Xeon).", "r²SCAN single point (8 atoms, 500 k-points, spin-polarised): 78 s on 4 vCPUs (Intel Xeon).", "Together these used 53 vCPU-minutes."]}}